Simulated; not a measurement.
{"material": "LaIr₂ on AlN(0001)", "family": "contacts to nitride semiconductors", "design": {"semiconductor": "AlN", "face": "(0001)", "contact": "LaIr2"}, "name": "LaIr₂ on AlN(0001)", "semiconductor": "AlN", "semiconductor_face": "(0001)", "contact": "LaIr2", "contact_structure": "relaxed from COD 2310884", "contact_space_group": "Fd-3m", "spin": "none, so any magnetic order is left out", "terminating_element": null, "segregated_element": null, "method": "Periodic cells of alternating semiconductor and contact, each with two interfaces and its own orientation of the contact, which takes the strain. The learned potential PET-MAD chose each cell's endings and arrangement. Our DFT code then relaxed all but the semiconductor's middle in r²SCAN (PAW, 480 eV). A barrier joins r²SCAN's Fermi level to the bulk's HSE06 band edges through the electrostatic potential in that middle, with spin–orbit coupling in the valence edge. It is the named face's, and the interface energy is the mean of that face's and the opposite one's. The interface energy is against the bulk semiconductor and the strained contact, whose strain energy is the learned potential's, at the chemical potentials given, which are in the middle of any range that is left free, and against the pure element for any added atoms. That with no reservoir has each cell at the potentials that favour it least, of those that the two crystals allow. A relaxation has settled once its forces are under 0.12 eV/Å and the next step promises under 0.03 eV, or once they are under 0.35 eV/Å and two steps have gained under 0.03 eV.", "check_against_measurements": {"summary": "This method failed its comparison with measurements on such contacts. Against published electron barriers of 13 contacts on GaN and AlN, it was 1.16 eV off (root mean square), though studies of n-type and p-type layers differ by more than that among themselves. Within one study, the difference between two contacts was 1.00 eV off, which is worse than the 0.42 eV of predicting none. AlGaN₂, BN, most compounds and interface energies are unchecked. That comparison came before the search was made to favour stoichiometric faces, and a rerun of most of its cases was still worse than predicting none. The calculated gaps of GaN and AlN are 3.15 and 5.61 eV, against a measured 3.43 (Liu et al., MRS Proceedings) and 6.02 (Physical Review B 82, 075208, 2010). So these values are this method's, and aren't known to be a real contact's.", "properties": {}}, "notes": ["with one cell, the barrier is that of the arrangement found, and another search could give a different one", "on this polar face the barrier is rough, as the potential's slope in the semiconductor's middle is followed in a straight line to the face", "every interface is clean and at 0 K; the search lets the outer 3 to 4 Å of each crystal mix, which for a reactive metal can take up most or all of the contact, as that may be only 11 Å thick", "the search is short and can miss the lowest arrangement, and the barriers have no image lowering or band bending", "the k-mesh is shifted to leave out the zone's centre, so states at a band's very edge aren't sampled; a negative barrier means that the Fermi level lies in the band, and its size is rough", "VASP supplied the band edges' small steps from the k-mesh to the true extrema, and the spin–orbit shift", "in choosing the cells, any more or less N than a stoichiometric face has was priced at whichever end of the semiconductor's range of chemical potentials favours it least", "the search could add or remove outer atoms, so the element that meets the contact needn't be the one that usually ends this face"], "electron_barrier_eV": 3.16, "hole_barrier_eV": 2.45, "hse06_band_gap_eV": 5.61, "interface_energy_J_per_m2": 1.82, "interface_energy_with_no_reservoir_J_per_m2": 2.01, "values_are": "means over the cells", "cells_without_a_result": 0, "barrier_standard_error_eV": 0.27, "barrier_standard_error_is": "from the 0.27 eV by which such a contact's cells usually scatter", "chemical_potentials_against_the_elements_eV": {"Al": -1.63, "N": -1.63, "La": -1.18, "Ir": -0.59}, "cells": [{"contact_face": "(111)", "contact_strains_percent": [-1.2, -1.2], "area_angstrom2": 25.1, "formula": "Al27Ir15La8N27", "electron_barrier_eV": 3.16, "hole_barrier_eV": 2.45, "interface_energy_J_per_m2": 1.82, "rough_electron_barrier_at_the_opposite_face_eV": 2.6, "k_mesh": [6, 6, 1], "largest_force_eV_per_angstrom": 0.037, "relaxation_settled": true, "thickest_mixed_layer_angstrom": 0.0, "contact_atoms": 23, "contact_atoms_over_3.6_angstrom_from_the_semiconductors": 18, "structure_from_the_learned_potential": {"lattice_angstrom": [[0.0, 5.38, 0.0], [-4.659, -2.69, 0.0], [1.795, 3.471, 40.571]], "species": ["Ir", "Ir", "Ir", "La", "La", "N", "N", "N", "Al", "Al", "Al", "N", "N", "N", "Al", "Al", "Al", "N", "N", "N", "Al", "Al", "Al", "N", "N", "N", "Al", "Al", "Al", "N", "N", "N", "Al", "Al", "Al", "N", "N", "N", "Al", "Al", "Al", "N", "N", "N", "Al", "Al", "Al", "N", "N", "N", "Al", "Al", "Al", "N", "N", "N", "Al", "Al", "Al", "Ir", "Ir", "Ir", "La", "Ir", "La", "Ir", "Ir", "Ir", "La", "Ir", "La", "Ir", "Ir", "Ir", "La", "Ir", "La"], "cartesian_positions_angstrom": [[-0.835, 2.222, -14.534], [-3.055, 0.857, -14.535], [-0.769, -0.383, -14.533], [-3.105, 3.585, -12.797], [-4.659, 0.894, -12.093], [-1.548, 2.722, -10.325], [-4.634, 2.664, -10.324], [-3.14, -0.015, -10.324], [-3.059, 1.8, -9.653], [-0.017, 1.745, -9.654], [-1.586, -0.863, -9.654], [-3.099, 1.79, -7.775], [-1.556, -0.891, -7.775], [-0.005, 1.786, -7.775], [-3.11, -0.001, -7.166], [-1.551, 2.692, -7.166], [-4.657, 2.685, -7.166], [-3.107, -0.001, -5.278], [0.0, -0.002, -5.278], [-1.553, 2.69, -5.278], [-0.0, 1.792, -4.674], [-1.554, 4.482, -4.674], [-3.106, 1.792, -4.674], [0.0, 1.793, -2.781], [-1.553, 4.483, -2.781], [-3.106, 1.793, -2.781], [-3.106, 0.0, -2.193], [0.0, 0.0, -2.193], [-1.553, 2.69, -2.193], [-3.106, 0.0, -0.294], [0.0, 0.0, -0.294], [-1.553, 2.69, -0.294], [0.0, 1.793, 0.294], [-1.553, 4.483, 0.294], [-3.106, 1.793, 0.294], [0.0, 1.793, 2.193], [-1.553, 4.483, 2.193], [-3.106, 1.793, 2.193], [-3.106, 0.0, 2.781], [0.0, 0.0, 2.781], [-1.553, 2.69, 2.781], [-3.103, 0.0, 4.687], [-0.002, -0.0, 4.688], [-1.553, 2.691, 4.681], [-0.002, 1.796, 5.264], [-1.554, 4.479, 5.274], [-3.104, 1.796, 5.266], [-0.003, 1.8, 7.169], [-3.101, 1.8, 7.172], [-1.555, 4.475, 7.191], [-4.656, -2.681, 7.737], [-3.111, 0.01, 7.74], [-1.55, 2.678, 7.778], [-0.007, 0.018, 9.632], [-3.102, 0.019, 9.647], [-1.542, 2.654, 9.718], [-1.548, 4.481, 10.228], [-3.144, 1.813, 10.309], [-4.615, -0.904, 10.323], [-3.693, 0.409, 12.502], [-3.694, 3.09, 12.553], [-1.469, 4.389, 12.741], [-1.335, 1.674, 13.934], [-4.408, 1.625, 14.78], [-2.906, -1.039, 15.393], [-0.549, 2.996, 16.988], [-2.855, 1.663, 17.024], [-0.553, 0.324, 16.996], [-2.872, -1.018, 18.727], [-1.314, 1.672, 19.292], [-4.426, 1.672, 19.831], [-2.086, 0.331, 21.555], [-4.416, -1.018, 21.556], [-2.092, 3.016, 21.558], [-4.422, 1.68, 23.193], [-2.865, -1.01, 23.83], [-1.317, 1.681, 24.332]]}, "structure_relaxed_in_r2scan": {"lattice_angstrom": [[0.0, 5.38, 0.0], [-4.659, -2.69, 0.0], [1.828, 3.561, 40.586]], "species": ["Ir", "Ir", "Ir", "La", "La", "N", "N", "N", "Al", "Al", "Al", "N", "N", "N", "Al", "Al", "Al", "N", "N", "N", "Al", "Al", "Al", "N", "N", "N", "Al", "Al", "Al", "N", "N", "N", "Al", "Al", "Al", "N", "N", "N", "Al", "Al", "Al", "N", "N", "N", "Al", "Al", "Al", "N", "N", "N", "Al", "Al", "Al", "N", "N", "N", "Al", "Al", "Al", "Ir", "Ir", "Ir", "La", "Ir", "La", "Ir", "Ir", "Ir", "La", "Ir", "La", "Ir", "Ir", "Ir", "La", "Ir", "La"], "cartesian_positions_angstrom": [[-0.846, 2.21, -14.583], [-3.062, 0.814, -14.602], [-0.756, -0.41, -14.61], [-3.102, 3.586, -12.999], [-4.654, 0.902, -12.088], [-1.538, 2.723, -10.296], [-4.638, 2.662, -10.294], [-3.14, -0.002, -10.295], [-3.057, 1.809, -9.656], [-0.011, 1.746, -9.658], [-1.589, -0.862, -9.657], [-3.099, 1.795, -7.76], [-1.556, -0.89, -7.76], [-0.003, 1.789, -7.76], [-3.109, 0.002, -7.171], [-1.55, 2.694, -7.171], [-4.658, 2.688, -7.172], [-3.107, 0.001, -5.273], [0.001, -0.0, -5.273], [-1.552, 2.692, -5.272], [-0.0, 1.793, -4.68], [-1.553, 4.484, -4.68], [-3.105, 1.794, -4.68], [0.0, 1.793, -2.781], [-1.553, 4.483, -2.781], [-3.106, 1.793, -2.781], [-3.106, 0.0, -2.193], [0.0, 0.0, -2.193], [-1.553, 2.69, -2.193], [-3.106, 0.0, -0.294], [0.0, 0.0, -0.294], [-1.553, 2.69, -0.294], [0.0, 1.793, 0.294], [-1.553, 4.483, 0.294], [-3.106, 1.793, 0.294], [0.0, 1.793, 2.193], [-1.553, 4.483, 2.193], [-3.106, 1.793, 2.193], [-3.106, 0.0, 2.781], [0.0, 0.0, 2.781], [-1.553, 2.69, 2.781], [-3.106, -0.005, 4.682], [-0.003, -0.005, 4.682], [-1.555, 2.685, 4.674], [-0.005, 1.79, 5.27], [-1.555, 4.472, 5.274], [-3.105, 1.791, 5.271], [-0.007, 1.788, 7.166], [-3.105, 1.791, 7.168], [-1.557, 4.462, 7.176], [-4.664, -2.695, 7.751], [-3.11, -0.004, 7.746], [-1.554, 2.67, 7.792], [-0.022, -0.002, 9.639], [-3.097, -0.001, 9.633], [-1.549, 2.648, 9.722], [-1.561, 4.469, 10.273], [-3.151, 1.789, 10.298], [-4.614, -0.91, 10.314], [-3.719, 0.464, 12.527], [-3.714, 3.137, 12.57], [-1.482, 4.469, 12.772], [-1.334, 1.748, 13.948], [-4.399, 1.715, 14.795], [-2.877, -0.966, 15.4], [-0.53, 3.039, 16.976], [-2.849, 1.719, 17.045], [-0.531, 0.395, 16.981], [-2.85, -0.982, 18.698], [-1.289, 1.709, 19.288], [-4.402, 1.711, 19.783], [-2.07, 0.364, 21.508], [-4.394, -0.968, 21.531], [-2.067, 3.064, 21.527], [-4.389, 1.718, 23.129], [-2.837, -0.975, 23.792], [-1.284, 1.72, 24.242]]}}], "notes_on_the_results": {"notes": ["the search could add or remove atoms at the chemical potentials given, as if from a reservoir, and the interface energy includes what that gained; had the two crystals been their only source, with pure elements left over, the same cells would give 2.01 J/m², or less if those elements reacted in turn"]}, "run_times": ["structure search with the learned potential PET-MAD (77 atoms): 267 s on 16 vCPUs (Intel Xeon).", "r²SCAN relaxation in our DFT code (77 atoms): 94 s on 16 vCPUs (AMD EPYC).", "r²SCAN single point in our DFT code (77 atoms): 250 s on 16 vCPUs (AMD EPYC)."]}